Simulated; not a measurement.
{"formula": "Y12Al7P", "space_group": "I4/mcm", "property": "relaxed structure and formation energy", "method": {"name": "r²SCAN", "program": "dft", "known_error": "On alloys and other crystals with few anions or none in our tests, it missed measured formation enthalpies by 0.05 eV per atom and volumes by 1.5% on average. Its competing phases and elements may have used any of our builds. Put on one zero, their energies agreed within 0.13 meV per atom in nine of ten, but about one magnetic run in fifty ended in another state."}, "notes": ["A learned potential took the relaxation's first steps, and DFT finished it. No distortion of lower symmetry was looked for, except any that an order of spins or orbitals brings, so the crystal may be unstable against one.", "The hull is built from a list of measured and predicted phases of these elements, in the same method. Most of those were relaxed by a learned potential and then loosely by DFT, which in a few left the potential's cell as it was.", "In our tests the cohesive energies of 22 transition metals missed by 0.4 eV per atom on average, and a compound carries its elements' errors in proportion.", "The states at the Fermi level are averaged over about 0.1 eV.", "A label such as Y1 counts that element's sites, in the structure's order.", "The formation energy is relative to hcp Y (ferromagnetic in r²SCAN, unlike the real metal; the moments lower that metal by about 40 meV per Y atom), fcc Al and black P (measured enthalpies usually start from red P or else from white P, which lies higher).", "Our list of phases has no other structure of this formula, so none was compared."], "caution": "Some of these results are doubtful; see the notes after them.", "values": {"formation_energy_eV_per_atom": -0.535, "energy_above_hull_meV_per_atom": 3, "cohesive_energy_eV_per_atom": 4.43, "band_gap_eV": 0.0, "states_at_fermi_level_per_eV_per_atom": 0.47, "unenhanced_sommerfeld_coefficient_mJ_per_K2_per_mol_of_atoms": 1.11, "density_g_per_cm3": 4.13, "volume_Å3_per_atom": 25.9, "magnetic_order": "ferromagnetic", "kind_of_order_is_decided_in_this_method": false, "net_moment_μB_per_formula_unit": 1.16, "dimensions_of_bonding": 3, "is_polar": false, "nearest_neighbours_Å": {"Al–Al": 2.75, "Y–P": 2.97, "Y–Al": 3.0}, "neighbours": {"Y1": "6 Al (2 at 3.00, 2 at 3.06 and 2 at 3.73 Å) and 7 Y (1 at 3.16, 4 at 3.59 and 2 at 3.61 Å)", "Y2": "5 Al (2 at 3.12, 1 at 3.42 and 2 at 3.45 Å) and 10 Y (2 at 3.61, 4 at 3.74 and 4 at 3.78 Å)", "Y3": "1 P at 2.97 Å, 5 Al at 3.05 to 3.32 Å and 6 Y at 3.43 to 3.78 Å", "Al1": "8 Y at 3.22 Å [distorted cube]", "Al2": "9 Y at 3.00 to 3.45 Å", "Al3": "1 Al at 2.75 Å and 9 Y (8 at 3.06 to 3.32 and 1 at 3.73 Å)", "P": "8 Y at 2.97 Å [PY₈ square antiprism]"}, "lowest_mixture_of_other_formulas": [{"formula": "Y3Al2", "space_group": "I4/mcm", "share_of_atoms": 0.8, "formation_energy_eV_per_atom": -0.4, "structure_is_by_analogy": true}, {"formula": "Y6P5", "space_group": "C2/m", "share_of_atoms": 0.11, "formation_energy_eV_per_atom": -1.709, "structure_is_from": "Alexandria"}, {"formula": "Y2Al", "space_group": "Pnma", "share_of_atoms": 0.09, "formation_energy_eV_per_atom": -0.336, "structure_is_from": "the Materials Project"}], "energy_above_that_mixture_meV_per_atom": 3}, "structure": {"cell": {"a": 11.628, "c": 15.321}, "sites": [["Y", "8g", 0, 0.5, 0.1467], ["Y", "8h", 0.1714, 0.6714, 0], ["Y", "32m", 0.0642, 0.1984, 0.1379], ["Al", "4c", 0, 0, 0], ["Al", "8h", 0.3793, 0.8793, 0], ["Al", "16l", 0.1785, 0.6785, 0.2033], ["P", "4a", 0, 0, 0.25]], "relaxed_in": "r²SCAN", "before_relaxation": {"source": "a guess, made by putting other elements into another crystal's structure, and relaxing or resizing it with learned potentials", "space_group": "I4/mcm", "cell": {"a": 11.586, "c": 15.411}, "sites": [["Y", "8g", 0, 0.5, 0.1461], ["Y", "8h", 0.1715, 0.6715, 0], ["Y", "32m", 0.0643, 0.1979, 0.1396], ["Al", "4c", 0, 0, 0], ["Al", "8h", 0.3793, 0.8793, 0], ["Al", "16l", 0.1782, 0.6782, 0.2026], ["P", "4a", 0, 0, 0.25]]}}, "notes_on_the_results": {"notes": ["The relaxed crystal is itself among the listed phases, one built by analogy with a form of Y₁₂Al₇Si.", "The magnetic order is undecided, since the lowest states are too close to rank with confidence. DFT often gives a metal weak moments that the real one lacks, so this one's may not be real."]}, "run_times": {"relaxation_and_ground_state": ["The learned potential PET-MAD, first guess at the structure, which DFT may not use (40 atoms): 18 s on 4 vCPUs (AMD EPYC).", "r²SCAN single point (40 atoms, 2×2×2 k-mesh, spin-polarised): 57 s on 4 vCPUs (Intel Xeon).", "r²SCAN single point, 12 runs: from 11 s (40 atoms, 75 k-points, light settings) to 4.0 min (80 atoms, 32 k-points, spin-polarised, light settings) on 16 vCPUs, summing to 16 min.", "r²SCAN relaxation, 2 runs (40 atoms, 75 k-points): 50 s (4 steps) and 2.2 min (spin-polarised, 5 steps) on 16 vCPUs (Intel Xeon).", "r²SCAN single point with band energies (40 atoms, 5×5×5 k-mesh, bands at 37 k-points, spin-polarised): 1.7 min on 16 vCPUs (Intel Xeon).", "Together these used 5.5 vCPU-hours."]}}